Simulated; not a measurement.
{"formula": "CuFeO2", "space_group": "R-3m", "property": "the optical frequencies, with the atoms that move in each", "method": {"name": "lattice dynamics at Γ, starting from the crystal as relaxed in PBEsol", "program": "our DFT code", "run_in": "PBEsol", "as_run": ["Our DFT code calculated the vibrations at Γ by perturbation theory in PBEsol, for the relaxed crystal, in its magnetic order."], "in_general": "The harmonic frequencies at the zone centre of the primitive cell are calculated in the ground state's own method and magnetic order, for a metal or an insulator. They leave out the longitudinal shift, anharmonicity and the rest of the zone, so they can't show that a crystal is stable. Against 15 or more crystals' measurements, r²SCAN's and HSE06's highest frequency was typically 2 or 3% off, more if soft. Our DFT code gives the force constants, or VASP the forces on displaced atoms, from which our own scripts take them. The scripts impose the crystal's symmetry and the acoustic sum rule, and find the modes.", "caveats": ["The ground state's runs didn't search the filling of the open d or f shell, so a state of lower energy, perhaps with a gap, may have been missed."]}, "notes": ["Our DFT code calculated the vibrations at Γ by perturbation theory in PBEsol, for the relaxed crystal, in its magnetic order."], "structure": {"cell": {"a": 2.772, "c": 17.284}, "sites": [["Cu", "3a", 0, 0, 0], ["Fe", "3b", 0, 0, 0.5], ["O", "6c", 0, 0, 0.1069]], "relaxed_in": "PBEsol", "starting_structure": "a measured one from the Crystallography Open Database"}, "values": {"lowest_optical_vibration_at_Γ_in_cm⁻¹": 137, "highest_vibration_at_Γ_without_the_longitudinal_shift_in_cm⁻¹": 679}, "notes_on_the_results": {"notes": ["Optical vibrations at Γ in cm⁻¹, each with the element that has the largest share of its kinetic energy: 137 (×2, 58% Cu), 369 (51% Cu), 444 (×2, 100% O), 584 (×2, 69% O), 639 (100% O), 679 (78% O).", "Each element's frequency in cm⁻¹, if one of its atoms moved in every primitive cell, all in step, with the other atoms held, as a root mean square over sites and directions: Cu 205, Fe 346 and O 522. That leaves out the forces between an atom and its own copies, the nearest 2.8 Å away, so an atom that moved alone could be far faster. The root mean square of all the frequencies at Γ, with the three acoustic ones as zero, is 420 cm⁻¹."]}, "run_times": {"this_calculation": ["Our DFT code, PBEsol DFPT Γ-point phonons with their ground state (4 atoms, 5,776 k-points, spin-polarised): 13 min on 16 vCPUs (AMD EPYC)."]}}